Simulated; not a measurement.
{"formula": "ZrCoNiIn", "space_group": "F-43m", "property": "relaxed structure and formation energy", "method": {"name": "r²SCAN", "program": "dft", "known_error": "On magnetic metals in our tests, it missed measured formation enthalpies by 0.08 eV per atom and volumes by 2% on average. Its competing phases and elements may have used any of our builds. Put on one zero, their energies agreed within 0.13 meV per atom in nine of ten, but about one magnetic run in fifty ended in another state."}, "notes": ["A learned potential took the relaxation's first steps, and DFT finished it. No distortion of lower symmetry was looked for, except any that an order of spins or orbitals brings, so the crystal may be unstable against one.", "The hull is built from a list of measured and predicted phases of these elements, in the same method. Most of those were relaxed by a learned potential and then loosely by DFT, which in a few left the potential's cell as it was.", "In our tests the cohesive energies of 22 transition metals missed by 0.4 eV per atom on average, and a compound carries its elements' errors in proportion.", "The states at the Fermi level are averaged over about 0.1 eV.", "Our list of phases has no other structure of this formula, so none was compared.", "r²SCAN puts the magnetic metals Cr, Fe and Co too low in energy beside many of their compounds, so one that has been made can seem unstable, most of all where that element is among its competing phases. In our tests, the formation energies of CoSb, Co₂P, Zr₂Co, HfCo₂, FeGe, FeSi and Cr₃Si lay about 0.1 to 0.2 eV per atom above measured ones, but those of Pt's alloys with Cr or Fe (CrPt₃, FePt, FePt₃ and Fe₃Pt) lay about as far below.", "r²SCAN can give a metal moments that are too large, or that the real one lacks, and can choose the wrong order."], "values": {"formation_energy_eV_per_atom": -0.388, "energy_above_hull_meV_per_atom": 0, "cohesive_energy_eV_per_atom": 4.76, "band_gap_eV": 0.0, "states_at_fermi_level_per_eV_per_atom": 0.21, "unenhanced_sommerfeld_coefficient_mJ_per_K2_per_mol_of_atoms": 0.5, "density_g_per_cm3": 8.6, "volume_Å3_per_atom": 15.62, "magnetic_order": "ferromagnetic", "kind_of_order_is_decided_in_this_method": true, "net_moment_μB_per_formula_unit": 1.99, "dimensions_of_bonding": 3, "is_polar": false, "nearest_neighbours_Å": {"Co–In": 2.73, "Zr–Co": 2.73, "Zr–Ni": 2.73}, "neighbours": {"Zr": "4 Co at 2.73 Å, 4 Ni at 2.73 Å and 6 In at 3.15 Å", "Co": "4 In at 2.73 Å, 4 Zr at 2.73 Å and 6 Ni at 3.15 Å", "Ni": "4 Zr at 2.73 Å, 4 In at 2.73 Å and 6 Co at 3.15 Å", "In": "4 Co at 2.73 Å, 4 Ni at 2.73 Å and 6 Zr at 3.15 Å"}, "lowest_mixture_of_other_formulas": [{"formula": "ZrNiIn", "space_group": "Pmma", "share_of_atoms": 0.75, "formation_energy_eV_per_atom": -0.497, "structure_is_from": "Alexandria"}, {"formula": "Co", "share_of_atoms": 0.25}], "energy_above_that_mixture_meV_per_atom": -15}, "structure": {"cell": {"a": 6.3}, "sites": [["Zr", "4a", 0, 0, 0], ["Co", "4c", 0.25, 0.25, 0.25], ["Ni", "4d", 0.75, 0.75, 0.75], ["In", "4b", 0.5, 0.5, 0.5]], "relaxed_in": "r²SCAN", "before_relaxation": {"source": "a calculated one from the Alexandria database", "space_group": "F-43m", "cell": {"a": 6.312}, "sites": [["Zr", "4a", 0, 0, 0], ["Co", "4c", 0.25, 0.25, 0.25], ["Ni", "4d", 0.75, 0.75, 0.75], ["In", "4b", 0.5, 0.5, 0.5]]}}, "notes_on_the_results": {"notes": ["The formation energy is relative to ω-Zr (lower in r²SCAN than its usual form), ferromagnetic fcc Co (lower in r²SCAN than its usual form), ferromagnetic fcc Ni and tetragonal In.", "Its electrons could fill whole bands, but these overlap the next by at least 1.36 eV."]}, "run_times": {"relaxation_and_ground_state": ["The learned potential PET-OMat, first guess at the structure, which DFT may not use (4 atoms): 7 s on 4 vCPUs (AMD EPYC).", "r²SCAN single point, 9 runs: from 6 s (4 atoms, 9×9×9 k-mesh, light settings) to 27 s (8 atoms, 512 k-points, spin-polarised, light settings) on 4 vCPUs (AMD EPYC), summing to 2.3 min.", "r²SCAN single point (8 atoms, 1,728 k-points, spin-polarised): 28 s on 16 vCPUs (AMD EPYC).", "r²SCAN relaxation (4 atoms, 9×9×9 k-mesh, spin-polarised, 4 steps): 11 s on 4 vCPUs (AMD EPYC).", "r²SCAN relaxation, 3 runs (spin-polarised): from 14 s (4 atoms, 15×15×15 k-mesh, 4 steps) to 34 s (8 atoms, 1,728 k-points, 4 steps) on 16 vCPUs, summing to 64 s.", "r²SCAN single point with band energies, 3 runs (4 atoms, 3,456 k-points, spin-polarised): from 22 s (bands at 12 k-points) to 26 s (bands at 132 k-points) on 4 vCPUs (AMD EPYC), summing to 71 s.", "Together these used 40 vCPU-minutes."]}}